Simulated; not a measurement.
{"formula": "NbSeS", "space_group": "R3m", "property": "electric field gradients and quadrupole couplings", "method": {"name": "r²SCAN+rVV10", "program": "dft", "known_error": "In our tests on 74 crystals, none a known magnet or with a U, 83 quadrupole couplings lay typically 10% from the measured ones, but small ones can be far off, and in four salts with nearly degenerate d orbitals Fe's Mössbauer splittings were mostly 1.6 to 3 times too large."}, "notes": ["The gradients are for atoms at rest. Vzz is the tensor's principal value of largest size. A coupling is the size of eQVzz/h, for the isotope's tabulated quadrupole moment Q (Stone, IAEA, INDC(NDS)-0833, 2021).", "The remaining notes are on the crystal's structure and ground state.", "r²SCAN+rVV10 can choose the wrong magnetic order, or give one to a crystal that really has none."], "caution": "The crystal's structure or ground state is in some doubt; see the notes after the results.", "values": {"sites": {"Nb": {"Vzz_1e21_V_per_m2": -7.38, "asymmetry": 0.09, "Vzz_axis": "along c", "isotope": "93Nb", "quadrupole_coupling_size_MHz": 57.1, "highest_NQR_line_MHz": 9.51}, "Se": {"Vzz_1e21_V_per_m2": -8.08, "asymmetry": 0.07}, "S": {"Vzz_1e21_V_per_m2": -2.89, "asymmetry": 0.11, "isotope": "33S", "quadrupole_coupling_size_MHz": 4.84, "highest_NQR_line_MHz": 2.43}}}, "structure": {"cell": {"a": 3.404, "c": 18.809}, "sites": [["Nb", "3a", 0, 0, 0], ["Se", "3a", 0, 0, 0.4247], ["S", "3a", 0, 0, 0.2534]], "relaxed_in": "r²SCAN+rVV10", "starting_structure": "a calculated one from the Open Quantum Materials Database"}, "ground_state": {"method": "r²SCAN+rVV10", "program": "dft", "energy_above_hull_meV_per_atom": 9, "magnetic_order": "antiferromagnetic"}, "notes_on_the_results": {"notes": ["By Löwdin's projections, Nb's d orbitals hold 4.04 electrons, and dxy + dx²−y² − (dxz + dyz)/2 − dz² is −0.03, with z along the axis of Vzz. These counts move charge from anions to cations, so they compare only between sites with like neighbours, and to about 0.03 electron. A positive imbalance makes Vzz more positive, but uneven p orbitals, which aren't counted, often outweigh it.", "The gradients are those of the magnetic state, whose order, uneven filling of the orbitals or slight distortion can give a site a gradient or an asymmetry that the structure's symmetry forbids. Where it makes a site's atoms differ, the largest is given. Vzz runs from −7.38 to −6.64 at Nb and from −2.89 to −2.16 at S. An NQR line leaves out the hyperfine field of that order, which would split it.", "The remaining notes are on the crystal's structure and ground state.", "In its magnetic order, a distortion shifts atoms by up to 0.01 Å, which is averaged out in the structure that is given.", "Calculated moments can open a gap as narrow as this crystal's in one that is really a metal, as r²SCAN's do in TaSe₂, though a real gap may also be wider."]}, "run_times": {"this_property": ["r²SCAN+rVV10 single point with electric field gradients (12 atoms, 1,200 k-points, spin-polarised): 2.6 min on 16 vCPUs (AMD EPYC).", "r²SCAN+rVV10 single point (12 atoms, 1,200 k-points, spin-polarised): 2.8 min on 16 vCPUs (AMD EPYC).", "Together these used 86 vCPU-minutes."]}}